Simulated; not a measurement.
{"step": "Al(Me-amd)(CH3)* → Al(Me-amd)* + CH3*", "abbreviations": {"Me-amd": "N,N'-dimethylacetamidinate, C4H9N2"}, "face": "Ru(10-11)", "about": "Part of a network of reactions for the thermal atomic layer deposition of Ru on itself. The slab was cut from the crystal at rev-vdW-DF2's lattice (a = 2.711, c = 4.276 Å), and is 6.5 Å thick, with its lowest 50% of atoms held. In rev-vdW-DF2 its surface energy is 10% above that of the lowest face that was tried, (0001). In rev-vdW-DF2's tests of this slab with Cl, CO and an adatom, a finer k-mesh than the energies' moved an energy of adsorption by up to 0.02 eV (1.0%), a wider cell (where the site was the same) by 0.008 eV (0.4%), and more held layers by 0.09 eV (4.8%), where the percentages are of those energies' mean size.", "method": "Plane-wave PAW DFT in our DFT code. rev-vdW-DF2 made the structures and vibrations, from starts that learned potentials proposed, and r²SCAN+rVV10, optB88-vdW and RPBE are single points on those structures. optB88-vdW is close kin to rev-vdW-DF2, so their agreement shows little, and RPBE has no dispersion, so it binds large fragments too weakly. A star marks what is adsorbed. Each fragment is alone in its cell on a clean face, where a film that grows is crowded and rough. Energies are electronic, with no zero-point energy unless they say so. The slab is Ru56, with its lowest 28 atoms held, in a cell of 0.93 nm² by 25 Å, with a dipole correction. Its k-mesh is 2×2 shifted for structures and 3×3 for energies, which are extrapolated from a Gaussian smearing of 0.2 eV. Each energy had a search for lower electronic states. rev-vdW-DF2's also tested for a magnet, and the other methods have spin only where it found one. Wavenumbers are with the slab held still, so by the reduced mass the stretch of a bond to one of its atoms is too low, by up to about half where that atom is much the lighter. Reactants and products are each at their lowest found, and apart, from runs that aren't among those timed here. Atoms count as bonded within 1.22 times the sum of their covalent radii plus 0.1 Å, and hollows of different stacking aren't told apart.", "search": "The learned potential PET-MAD began 18 scans and 40 guesses with the bonds half made, and refined the lowest, which it also tried at 24 other places. Another learned potential climbed from 32 copies of the lowest tops. DFT tried 4 of the lowest paths, and a lower one may exist. Moves between sites and conformers are taken to be faster than the step. One calculator jumped between all these structures, which is the likely cause of any warning on its trajectory's energy.", "known_errors": ["Against 15 barriers of small molecules on Ru, Rh, Ir and NiAl, derived from measurements (three are those of functionals that match molecular beams, one of them RPBE), the mean absolute error was 0.41 eV (46% of the mean size) in rev-vdW-DF2, 0.50 (55%) in r²SCAN+rVV10, 0.35 (39%) in optB88-vdW and 0.16 (18%) in RPBE. On average rev-vdW-DF2 put the 7 from the gas 0.56 eV (77%) too low, the 5 splittings on the surface 0.29 eV (31%) too low and the 3 recombinations 0.28 eV (22%) too high. In rev-vdW-DF2, 29 differences between them of over 0.2 eV (0.87 on average) were 58% off, and 86% had the right sign. So rev-vdW-DF2 missed our pass mark (0.2 eV and 25%, with differences under 50% off and 85% right in sign). RPBE met it. Trends between faces are barely tested. No measured case had a halogen, a precursor or a large ligand, or was on Mo or a silicide.", "In all 26 whole reactions that were checked against tabulated enthalpies (of metal halides, carbonyls and RuO₄), all four methods put the way from the gaseous precursor to the film too far uphill, by a mean 1.6 to 1.9 eV a molecule (47% to 57% of the mean size). Their spread doesn't show this error, and how it's shared among the steps is unknown.", "A random 162 steps were searched again on PET-MAD alone, about three times as hard and from another seed. In rev-vdW-DF2 its top was over 0.1 eV lower (about 14% of a typical barrier) in 24, and that much higher in 11. Only 10 of the lower ones were converged saddles that lead to the products, and those were at most 0.5 eV lower.", "As a test of the program alone, VASP made r²SCAN+rVV10 single points on the same structures for 1099 steps of smaller fragments without spin. Its barriers differed from our DFT code's by a mean 0.004 eV (0.6% of their mean size), and by at most 0.03."], "outcome": "The top is a saddle that was converged on DFT's forces, with a negative curvature along its mode. DFT relaxations from its two sides gave the structures before and after it. Those could stop at 0.05 eV/Å, so either may be a shelf and no true minimum.", "top_above_the_reactants_eV": {"rev-vdW-DF2": 0.51, "r²SCAN+rVV10": 0.49, "optB88-vdW": 0.59, "RPBE": 0.87, "range": "0.38 eV, 62% of their mean size (0.10 eV without RPBE)"}, "reaction_energy_eV": {"rev-vdW-DF2": -0.34, "r²SCAN+rVV10": -0.45, "optB88-vdW": -0.16, "RPBE": 0.1, "range": "0.55 eV, 210% of their mean size (0.29 eV without RPBE)", "signs": "differ, but only by RPBE's"}, "rates": {"about": "By transition-state theory, at kT/h over the highest in free energy of the top and the two sides, with no tunnelling, diffusion or count of equivalent paths. Where two fragments meet, a constant is per site, and is to be multiplied by both coverages. The adsorbate's atoms vibrate harmonically on a rigid slab, with imaginary modes and those under 50 cm⁻¹ raised to that, which understates the entropy of what is loosely bound.", "°C": [200, 300, 400], "forward": {"rev-vdW-DF2_zero_point_change_to_the_top_eV": -0.03, "rev-vdW-DF2_prefactor_over_the_top_at_300_°C_per_s": "1.5e+11", "log10_rate_constant_per_s": {"rev-vdW-DF2": [6.1, 6.9, 7.5], "r²SCAN+rVV10": [6.2, 7.1, 7.7], "optB88-vdW": [5.3, 6.3, 7.0], "RPBE": [2.2, 3.8, 4.8], "range": [4.0, 3.3, 2.9], "range_without_RPBE": [0.9, 0.8, 0.7]}}, "backward": {"rev-vdW-DF2_zero_point_change_to_the_top_eV": 0.03, "rev-vdW-DF2_prefactor_over_the_top_at_300_°C_per_s": "4.0e+12", "log10_rate_constant_per_s": {"rev-vdW-DF2": [3.2, 4.9, 6.0], "r²SCAN+rVV10": [2.2, 4.0, 5.3], "optB88-vdW": [4.4, 5.8, 6.8], "RPBE": [4.0, 5.5, 6.6], "range": [2.2, 1.8, 1.5], "range_without_RPBE": [2.2, 1.8, 1.5]}}}, "in_rev-vdW-DF2": {"apart": {"Al(Me-amd)(CH3)*": "Al to 4 Ru; N to 1 Ru; C to 1 Ru; N to 2 Ru", "Al(Me-amd)*": "Al to 4 Ru; N to 2 Ru; C to 1 Ru; N to 1 Ru", "CH3*": "C to 3 Ru"}, "along_the_path": {"before": {"eV_against_the_top_on_the_structures_mesh": -0.1, "parting_Al1–C2_Å": 2.19, "bonded": "Al to 4 Ru; C to 1 Ru (×2); N to 1 Ru; N to 2 Ru"}, "top": {"eV_against_the_top_on_the_structures_mesh": 0.0, "parting_Al1–C2_Å": 2.6, "bonded": "Al to 4 Ru; C to 1 Ru (×2); N to 1 Ru; N to 2 Ru"}, "after": {"eV_against_the_top_on_the_structures_mesh": -0.19, "parting_Al1–C2_Å": 3.25, "bonded": "Al to 4 Ru; C to 2 Ru; H to 1 Ru; N to 1 Ru; C to 1 Ru; N to 2 Ru"}}, "at_the_top": {"bonds_to_the_slab_Å": {"Al1–Ru(s)": [2.43, 2.49, 2.56, 2.62], "C2–Ru(s)": [2.19], "N10–Ru(s)": [2.35], "C11–Ru(s)": [2.1], "N16–Ru(s)": [2.09, 2.17]}, "own_bonds_Å": {"Al1–N10": 1.9, "C6–N10": 1.47, "N10–C11": 1.48, "C11–C12": 1.52, "C11–N16": 1.47, "N16–C17": 1.48}, "bader_charge_e": 0.32, "bader_charges_e": {"Al1": 1.78, "C2": -0.31, "C6": 0.32, "N10": -1.26, "C11": 0.44, "C12": 0.01, "N16": -0.97, "C17": 0.3}, "work_function_eV": {"clean": 5.2, "with_it": 3.85}, "d_band_centre_of_the_bonded_atoms_when_clean_eV": -1.38, "largest_move_of_a_slab_atom_Å": 0.14, "wavenumbers_cm-1": "155i 107 124 138 162 168 205 219 226 242 255 271 288 300 312 325 346 364 403 442 518 583 621 655 666 741 832 986 1016 1048 1057 1073 1080 1110 1123 1175 1188 1340 1350 1370 1372 1388 1397 1410 1416 1422 1434 1442 2723 2820 2852 2858 2891 2935 2948 2986 2993 2996 3031 3037", "structure_Å": "Al1 0.00 0.00 1.50; C2 -1.44 -2.06 2.17; H3 -2.46 -1.89 2.53; H4 -1.25 -3.17 2.21; H5 -0.76 -1.67 2.97; C6 2.02 -1.77 2.90; H7 2.97 -2.25 2.59; H8 1.23 -2.52 2.80; H9 2.11 -1.47 3.96; N10 1.72 -0.62 2.04; C11 2.81 0.37 1.90; C12 3.84 0.38 3.03; H13 3.36 0.55 4.01; H14 4.56 1.19 2.84; H15 4.40 -0.56 3.07; N16 2.30 1.70 1.57; C17 1.78 2.50 2.70; H18 1.08 1.90 3.31; H19 1.24 3.37 2.31; H20 2.61 2.84 3.34; Ru(s) 1.39 -1.35 -0.18; Ru(s) 1.32 1.43 -0.26; Ru(s) -1.38 -1.41 0.09; Ru(s) -1.41 1.44 0.04; Ru(s) 3.63 0.00 0.01; Ru(s) 3.52 2.70 0.08"}}, "run_times": ["a search for a fragment's poses with the learned potential PET-MAD (76 atoms): 503 s on 16 vCPUs (Intel Xeon).", "a search for a step's saddles with the learned potential PET-MAD (76 atoms): 955 s on 16 vCPUs (AMD EPYC).", "rev-vdW-DF2 search for a saddle and its ends in our DFT code, with the learned potential PET-MAD choosing the steps, 2 runs (76 atoms): 569 to 1,260 s each on 16 vCPUs (Intel Xeon).", "rev-vdW-DF2 relaxation of a slab in our DFT code (56 atoms): 27 s on 16 vCPUs (AMD EPYC).", "rev-vdW-DF2 single point on a slab in our DFT code, with a search for lower electronic states, 3 runs (56 to 76 atoms): 19 to 386 s each on 16 vCPUs (AMD EPYC).", "r²SCAN+rVV10 single point on a slab in our DFT code, with a search for lower electronic states, 2 runs (56 to 76 atoms): 107 to 192 s each on 16 vCPUs (AMD EPYC).", "optB88-vdW single point on a slab in our DFT code, with a search for lower electronic states, 2 runs (56 to 76 atoms): 35 to 68 s each on 16 vCPUs (AMD EPYC, Intel Xeon).", "RPBE single point on a slab in our DFT code, with a search for lower electronic states, 2 runs (56 to 76 atoms): 29 to 31 s each on 16 vCPUs (AMD EPYC).", "searches for saddles and their ends with a learned potential, and not DFT (76 atoms): 33 s on one shared H100.", "rev-vdW-DF2 force constants of an adsorbate by finite differences in our DFT code, 4 runs (76 atoms): 431 to 1,377 s each on 16 vCPUs (AMD EPYC, Intel Xeon)."]}